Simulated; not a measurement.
{"formula": "C8H12CuN6O6S2", "space_group": "P2_1/c", "property": "Bader charges", "method": {"name": "r²SCAN+rVV10, with Bader's analysis of the density", "program": "our DFT code", "known_error": "In our tests on over 100 crystals, our DFT code's and VASP's mean charges of an element differed by 0.01 e in the median, and by about 0.3 e at most, in perchlorates, where our DFT code's match a calculation with all the electrons."}, "notes": ["Sites are numbered by element in the order of the structure's list, and are given only where an element's atoms differ by 0.05 e or more.", "A Bader charge is not an oxidation state: in a salt it's usually smaller, and in an alloy it also counts how the atoms share the space.", "Our own script averages the atoms' charges, and gives any maximum of the density on a bond between two like atoms of a non-metal or metalloid to those atoms.", "The remaining notes are on the crystal's structure and ground state.", "Without a U, the gap in r²SCAN+rVV10 of a compound with moments on an open d shell can be several times too narrow.", "r²SCAN+rVV10 can choose the wrong magnetic order, or give one to a crystal that really has none."], "caution": "The crystal's structure or ground state is in some doubt; see the notes after the results.", "structure": {"cell": {"a": 6.512, "b": 15.199, "c": 8.079, "beta": 113.31}, "sites": [["Cu", "2a", 0, 0, 0], ["C", "4e", 0.0882, 0.1126, 0.7407], ["C", "4e", 0.2104, 0.7166, 0.8122], ["C", "4e", 0.2766, 0.0564, 0.748], ["C", "4e", 0.379, 0.7121, 0.3685], ["O", "4e", 0.0812, 0.0899, 0.2918], ["O", "4e", 0.2971, 0.0453, 0.1608], ["O", "4e", 0.441, 0.1103, 0.4204], ["N", "4e", 0.035, 0.598, 0.667], ["N", "4e", 0.2045, 0.656, 0.6966], ["N", "4e", 0.2739, 0.0831, 0.2964], ["H", "4e", 0.2252, 0.0133, 0.6301], ["H", "4e", 0.2991, 0.6477, 0.3366], ["H", "4e", 0.3312, 0.0153, 0.8681], ["H", "4e", 0.418, 0.095, 0.7488], ["H", "4e", 0.4772, 0.7148, 0.5134], ["H", "4e", 0.4892, 0.7199, 0.2974], ["S", "4e", 0.0016, 0.7041, 0.8926]], "relaxed_in": "r²SCAN+rVV10", "starting_structure": "a measured one from the Crystallography Open Database"}, "values": {"mean_charges_e": {"Cu": 1.17, "C": 0.24, "O": -0.55, "N": -0.23, "H": 0.07, "S": 0.36}, "charges_of_unlike_sites_e": {"C1": 0.42, "C2": 0.5, "C3": 0.02, "C4": 0.02, "O1": -0.56, "O2": -0.59, "O3": -0.5, "N1": -0.82, "N2": -0.75, "N3": 0.88}, "mean_basin_volumes_Å3": {"Cu": 11.2, "C": 9.1, "O": 15.5, "N": 10.4, "H": 6.4, "S": 25.2}}, "ground_state": {"method": "r²SCAN+rVV10", "program": "our DFT code", "energy_above_hull_meV_per_atom": 465, "magnetic_order": "ferromagnetic", "kind_of_order_is_decided_in_this_method": false}, "notes_on_the_results": {"notes": ["The remaining notes are on the crystal's structure and ground state.", "The magnetic order is undecided, since the lowest states are too close to rank with confidence."]}, "run_times": {"this_property": ["Our DFT code, r²SCAN+rVV10 single point with Bader charges (70 atoms, 60 k-points, spin-polarised): 3.0 min on 16 vCPUs (Intel Xeon)."]}}